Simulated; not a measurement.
{"formula": "KPbLaBr6", "space_group": "P-31c", "property": "band gap under pressure", "method": {"name": "r²SCAN+rVV10, from cells of slightly less and more volume with the shape and atoms relaxed, at 0 K", "program": "dft", "known_error": "In our tests of r²SCAN on nine mostly stiff crystals without moments, the gap's dE/d ln V was on average 1.0 eV from the measured one and its dE/dP 7 meV per GPa, though a soft crystal's error per GPa can be many times that."}, "notes": ["The slopes leave out spin–orbit coupling, which can change them.", "The remaining notes are on the crystal's structure and ground state.", "Without spin–orbit coupling, the gap in r²SCAN+rVV10 of a halide of Tl or Pb is typically about 10% too narrow.", "With spin–orbit coupling a gap in r²SCAN+rVV10 is usually too narrow, so it needn't be nearer the real one than the gap without."], "caution": "Some of these results are doubtful; see the notes after them.", "values": {"gap_slope_with_pressure_meV_per_GPa": 8.0, "gap_slope_with_log_volume_eV": -0.12, "least_direct_gap_slope_with_log_volume_eV": -0.22, "hydrostatic_bulk_modulus_GPa": 14.7}, "structure": {"cell": {"a": 7.709, "c": 13.416}, "sites": [["K", "2b", 0, 0, 0], ["Pb", "2c", "1/3", "2/3", 0.25], ["La", "2d", "2/3", "1/3", 0.25], ["Br", "12i", 0.0075, 0.364, 0.6257]], "relaxed_in": "r²SCAN+rVV10", "starting_structure": "a calculated one from the Alexandria database"}, "ground_state": {"method": "r²SCAN+rVV10", "program": "dft", "energy_above_hull_meV_per_atom": 67, "band_gap_eV": 4.1, "band_gap_with_spin_orbit_eV": 3.71, "magnetic_order": "none"}, "notes_on_the_results": {"notes": ["With 2% less and more volume (steps of 0.02 in ln V), and the shape and atoms relaxed, the pressure changes by +0.32 and −0.27 GPa, which is a bulk modulus of 14.7 GPa. Each 1% of volume changes a by 0.13% and c by 0.74%.", "The r²SCAN+rVV10 gap changes by +2 meV when squeezed and by −2 meV when stretched, so dE/d ln V is −0.12 eV and dE/dP is 8.0 meV per GPa.", "The least direct gap changes by +4 meV when squeezed and by −4 meV when stretched, so its dE/d ln V is −0.22 eV and its dE/dP is 15.3 meV per GPa.", "A slope of under 1 eV in the volume is within the method's error, so even its sign is unsure."]}, "run_times": {"this_property": ["r²SCAN+rVV10 relaxation in a fixed cell, 5 runs (18 atoms, 75 k-points): from 10 s (1 step) to 23 s (4 steps) on 16 vCPUs (Intel Xeon), summing to 73 s.", "r²SCAN+rVV10 single point with band energies, 3 runs (18 atoms, 18 k-points, bands at 22 k-points): 14 to 30 s each on 16 vCPUs (Intel Xeon), summing to 59 s.", "Together these used 35 vCPU-minutes."]}}